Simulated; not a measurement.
{"formula": "In7Sn2", "space_group": "P-31m", "property": "relaxed structure and formation energy", "method": {"name": "r²SCAN", "program": "dft", "known_error": "On alloys and other crystals with few anions or none in our tests, it missed measured formation enthalpies by 0.05 eV per atom and volumes by 1.5% on average. Its competing phases and elements may have used one too. Put on one zero, their energies agreed within 0.13 meV per atom in nine of ten, but about one magnetic run in fifty ended in another state."}, "notes": ["A learned potential took the relaxation's first steps, and DFT finished it. No distortion of lower symmetry was looked for, except any that an order of spins or orbitals brings, so the crystal may be unstable against one.", "The hull is built from a list of measured and predicted phases of these elements, in the same method. Most of those were relaxed by a learned potential and then loosely by DFT, which in a few left the potential's cell as it was.", "The states at the Fermi level are averaged over about 0.1 eV.", "A label such as In1 counts that element's sites, in the structure's order.", "The formation energy is relative to tetragonal In and grey Sn.", "Our list of phases has no other structure of this formula, so none was compared.", "r²SCAN puts grey tin, the reference for Sn, about 0.1 eV per atom too far below white tin, the metal (against the real difference in Mehl et al., arXiv:2010.07168). So a metal's formation energy can be about 0.1 eV too high for each Sn atom, as our fit to measured intermetallics also finds, with a wide scatter. That changes its energy above the hull only where elemental Sn is a competing phase."], "structure": {"cell": {"a": 5.811, "c": 8.183}, "sites": [["In", "1a", 0, 0, 0], ["In", "6k", 0.3339, 0, 0.3345], ["Sn", "2c", "1/3", "2/3", 0]], "relaxed_in": "r²SCAN", "before_relaxation": {"source": "a calculated one from the Alexandria database", "space_group": "P-31m", "cell": {"a": 5.908, "c": 8.126}, "sites": [["In", "1a", 0, 0, 0], ["In", "6k", 0.3336, 0, 0.3323], ["Sn", "2c", "1/3", "2/3", 0]]}}, "values": {"formation_energy_eV_per_atom": 0.054, "energy_above_hull_meV_per_atom": 69, "cohesive_energy_eV_per_atom": 2.54, "band_gap_eV": 0.0, "states_at_fermi_level_per_eV_per_atom": 0.5, "unenhanced_sommerfeld_coefficient_mJ_per_K2_per_mol_of_atoms": 1.17, "density_g_per_cm3": 7.23, "volume_Å3_per_atom": 26.59, "magnetic_order": "none", "formation_energy_with_spin_orbit_eV_per_atom": 0.055, "band_gap_with_spin_orbit_eV": 0.0, "states_at_fermi_level_with_spin_orbit_per_eV_per_atom": 0.5, "dimensions_of_bonding": 3, "is_polar": false, "nearest_neighbours_Å": {"In–In": 3.33, "In–Sn": 3.35}, "neighbours": {"In1": "6 Sn at 3.35 Å and 6 In at 3.36 Å [cuboctahedron]", "In2": "10 In (3 at 3.33, 4 at 3.35 and 3 at 3.36 Å) and 2 Sn at 3.35 Å [cuboctahedron]", "Sn": "9 In at 3.35 Å and 3 Sn at 3.35 Å [cuboctahedron]"}, "lowest_mixture_of_other_formulas": [{"formula": "In", "space_group": "Cmce", "share_of_atoms": 0.778, "formation_energy_eV_per_atom": -0.019, "lies_below_the_elements_reference": true, "structure_is_by_analogy": true}, {"formula": "Sn", "share_of_atoms": 0.222}], "energy_above_that_mixture_meV_per_atom": 69}, "notes_on_the_results": {"notes": ["The values with spin–orbit coupling rest on a further run, with no atom moved. All the others leave it out. The coupling's change in the states at the Fermi level is only rough, above all near a band's edge, since its tetrahedra aren't corrected for the bands' curvature.", "The relaxed crystal is itself among the listed phases, one from Alexandria.", "No moments survive from a start with parallel spins."]}, "run_times": {"relaxation_and_ground_state": ["The learned potential PET-MAD, first guess at the structure, which DFT may not use (9 atoms): 10 s on 4 vCPUs (AMD EPYC).", "r²SCAN single point, 3 runs (9 atoms): from 5 s (180 k-points, light settings) to 9 s (180 k-points, spin-polarised, light settings) on 4 vCPUs (AMD EPYC), summing to 23 s.", "r²SCAN relaxation, 2 runs (9 atoms, 9 steps): 13 s (245 k-points) and 19 s (384 k-points) on 16 vCPUs (AMD EPYC).", "r²SCAN single point with band energies (9 atoms, 245 k-points, bands at 131 k-points): 6 s on 16 vCPUs (AMD EPYC).", "r²SCAN single point with density of states (9 atoms, 81 k-points, 648-point k-mesh for the density of states): 11 s on 4 vCPUs (AMD EPYC).", "r²SCAN+SOC single point with density of states (9 atoms, 81 k-points, 648-point k-mesh for the density of states): 17 s on 16 vCPUs (AMD EPYC).", "Together these used 18 vCPU-minutes."]}}